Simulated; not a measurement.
{"formula": "Ni3Te2", "space_group": "P2_1/m", "property": "Raman spectrum", "method": {"name": "harmonic modes at Γ, from force constants by perturbation theory in r²SCAN", "program": "The DFT code, with our own scripts for the modes and their symmetries", "known_error": "In our tests on 8 metals, half of 23 measured Raman lines were met within 2.1%, but three were 13 to 15% off."}, "notes": ["Only a few kinds of bond are examined in naming a mode's motion, so it may also stretch others.", "The lines' areas aren't calculated.", "The k-points can move a metal's low modes far: in our tests a denser mesh raised one by half in one metal, and made a large imaginary one real in another.", "The values leave out spin–orbit coupling.", "The remaining notes are on the crystal's structure and ground state.", "A real form can lie above another if it is made at high pressure or temperature. DFT can also misrank two forms, as r²SCAN puts rutile above anatase, and hcp Co above bcc."], "caution": "Some of these results are doubtful; see the notes after them.", "structure": {"cell": {"a": 6.075, "b": 3.787, "c": 7.534, "beta": 91.09}, "sites": [["Ni", "2e", 0.0096, 0.25, 0.3723], ["Ni", "2e", 0.2891, 0.25, 0.6338], ["Ni", "2e", 0.9915, 0.25, 0.8743], ["Te", "2e", 0.714, 0.25, 0.6169], ["Te", "2e", 0.7265, 0.25, 0.1221]], "relaxed_in": "r²SCAN", "starting_structure": "a measured one from the Crystallography Open Database"}, "values": {"lines_allowed_by_symmetry": 15, "strongest_line_cm-1": null, "strongest_line_percent_of_area": null, "strongest_line_efficiency_1e-9_per_cm_per_sr": null, "total_efficiency_1e-9_per_cm_per_sr": null, "lines": [{"frequency_cm-1": 77, "symmetry": "Bg", "kinetic_energy_and_motion": "Te 63%, Ni 37%"}, {"frequency_cm-1": 83, "symmetry": "Ag", "kinetic_energy_and_motion": "Ni 50%, Te 50%"}, {"frequency_cm-1": 92, "symmetry": "Ag", "kinetic_energy_and_motion": "Te 71%, Ni 29%"}, {"frequency_cm-1": 93, "symmetry": "Bg", "kinetic_energy_and_motion": "Te 78%, Ni 22%"}, {"frequency_cm-1": 110, "symmetry": "Ag", "kinetic_energy_and_motion": "Ni 61%, Te 39%"}, {"frequency_cm-1": 124, "symmetry": "Ag", "kinetic_energy_and_motion": "Ni 72%, Te 28%; stretches Ni–Te"}, {"frequency_cm-1": 140, "symmetry": "Bg", "kinetic_energy_and_motion": "Ni 79%, Te 21%; stretches Ni–Te"}, {"frequency_cm-1": 142, "symmetry": "Ag", "kinetic_energy_and_motion": "Te 62%, Ni 38%"}, {"frequency_cm-1": 156, "symmetry": "Ag", "kinetic_energy_and_motion": "Ni 84%, Te 16%"}, {"frequency_cm-1": 177, "symmetry": "Ag", "kinetic_energy_and_motion": "Te 73%, Ni 27%"}, {"frequency_cm-1": 180, "symmetry": "Bg", "kinetic_energy_and_motion": "Ni 79%, Te 21%"}, {"frequency_cm-1": 186, "symmetry": "Ag", "kinetic_energy_and_motion": "Ni 86%"}, {"frequency_cm-1": 214, "symmetry": "Ag", "kinetic_energy_and_motion": "Ni 69%, Te 31%; stretches Ni–Te"}, {"frequency_cm-1": 222, "symmetry": "Bg", "kinetic_energy_and_motion": "Ni 83%, Te 17%; stretches Ni–Te"}, {"frequency_cm-1": 238, "symmetry": "Ag", "kinetic_energy_and_motion": "Ni 84%, Te 16%; stretches Ni–Te"}], "optical_modes_by_where_symmetry_allows_them": {"Raman": "10Ag + 5Bg", "infrared": "4Au + 8Bu"}}, "ground_state": {"method": "r²SCAN", "program": "dft", "energy_above_hull_meV_per_atom": 13, "magnetic_order": "none"}, "notes_on_the_results": {"notes": ["In r²SCAN the crystal has no gap, so any laser would be in resonance.", "A separate calculation of its harmonic spectrum, by frozen waves, found no imaginary mode at its own wavevectors.", "The remaining notes are on the crystal's structure and ground state.", "The crystal lies 13 meV per atom above another structure of this formula, one built by analogy with a form of Ni₃Se₂, in space group R32."]}, "run_times": {"this_property": ["r²SCAN DFPT Γ-point phonons with their ground state (10 atoms, 512 k-points): 88 min on 16 vCPUs (Intel Xeon)."]}}